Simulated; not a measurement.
{"film": "amorphous Ga₂O₃", "defect": "an oxygen vacancy", "method": "Plane-wave PAW DFT in VASP 6.6.1, with the potentials In_d, Ga_d_GW, Zn, O and H, at 450 eV, in a periodic amorphous cell of about 72 metal atoms, made self-consistent at the one k-point (¼, ¼, ¼). Each run begins with a rough one in PBEsol, which in a charged cell gives a BRMIX warning, as it starts from neutral atoms. Every run is a single point at a structure that r²SCAN relaxed in our DFT code, in a cell that a learned potential had quenched. A defect's structure is a minimum from a search about one site. It needn't be the lowest there, nor its charge the stable one. The cell has one defect for about 100 O, and a uniform background cancels any charge. Its O are matched to the perfect film's by the least movement, which also names any vacant site, and a distance from the defect is from the nearest of that site and its H. r²SCAN and LAK are meta-GGAs, and HSE06 is a screened hybrid. A quadrupole coupling, as NMR sees it, is C_Q = eQV_zz/h, where V_zz is the largest principal value in size of the electric field gradient at the nucleus, with the atoms at rest and no spin. η is that tensor's asymmetry, from 0 to 1, and near 1 the sign of C_Q means little. Q is 2.85783 for ²H, −25.58 for ¹⁷O, 772 for ¹¹⁵In, 107 for ⁷¹Ga and 122 for ⁶⁷Zn, in mb (Pyykkö, Mol. Phys. 116, 1328, 2018), the last good to 8%. The cores are frozen, so their polarisation is left out. The atoms described are any H, any hydroxyl's O, the nearest metal to any H on metal and, where electrons are trapped, the nearby metal or pair of metals whose spheres gain most s electrons in r²SCAN. Beside an H, those must also match the metals that hold the electrons in our DFT code. If that leaves no O or no metal, the most changed one is added, which is that within 4 Å whose 1s level the defect moves most, up or down. In, Ga and Zn count as bonded to O within 2.65, 2.35 and 2.5 Å, and to H within 2.45, 2.2 and 2.25, and H to O within 1.3.", "film's_making": "The film is modelled by 8 cubic, periodic and stoichiometric cells of 180 atoms, with no surface and no hydrogen of their own. A learned potential cooled each from a melt, at 10 K/ps from 1,900 to 700 K, at no pressure. r²SCAN relaxed the cells to zero pressure, though a cube keeps a shear stress of about 1 GPa, and aged them: it put a vacancy (neutral, and +2) or a proton at each O, or a hydride beside each metal atom, relaxed, undid that and relaxed again, and kept any form that was over 0.04 eV lower with no O–O or metal–metal bond. A wider search can still find lower ones. A sputtered or ALD film isn't made so, and its structure may differ.", "known_errors": "Against PySCF's r²SCAN with all electrons in 11 small molecules, the gradients at In, Ga and Zn were on average 10 to 12% too small with the usual potentials, and 2 to 4% with semicore ones, which free the next s and p shells. With either they were about 4% too small at O, and 3% too large at H. In four cells of amorphous InGaZnO₄, semicore potentials raised In's by 10%, Ga's by 9% and Zn's by 4%. No value here is corrected for that. In five defects' cells with the usual potentials, a cutoff of 600 eV or four k-points moved an element's in r²SCAN by under 1% on average. No larger cell was tried, and no second code has repeated a film.", "lab_check": "Against seven measured couplings of Zn, Ga and O in crystalline oxides and hydroxides, r²SCAN's median miss was 20%, which misses our bar of 15%, LAK's 20% and HSE06's 18%. r²SCAN's were 20 to 26% too small at three Ga, 43% at the one Zn, and up to 17% too large at three O. With semicore potentials, which we tried afterwards, its median miss was 18%. We found none at In or H, or in a film.", "series": "Quadrupole couplings: oxygen vacancies in amorphous Ga₂O₃", "cell": {"name": "cell 6, site 112", "atoms_with_no_defect": "Ga72 O108", "side_Å": 12.91, "film's_density_g/cm³": 5.26}, "charge": "+2", "metals_about_the_vacant_site_in_the_perfect_film": "Ga3", "atoms_within_4_Å_of_the_defect_or_described_below,_by_their_numbers_in_this_cell,_xyz_in_Å": "the vacant site: 0.00 0.00 0.00; Ga 33: -0.62 -0.96 -1.16; O 104: 1.30 -0.78 -1.06; O 90: -1.20 1.34 1.01; Ga 67: -0.04 2.49 0.00; O 149: 1.74 1.98 0.10; Ga 4: 2.60 0.49 -0.62; O 141: -1.14 -2.48 -0.23; O 162: -2.41 -0.50 -1.29; O 82: -0.20 2.32 -1.86; O 109: 1.23 -2.52 1.51; Ga 41: -0.55 -2.84 1.47; O 73: -0.30 -1.57 -2.83; Ga 23: -0.57 1.62 2.78; Ga 43: -3.09 1.06 0.58; O 122: -1.40 -1.57 2.58; O 177: 3.27 -0.01 1.08; Ga 10: 1.39 -2.25 -2.40; O 130: 1.28 1.87 2.76; Ga 21: 2.49 0.44 2.75; O 163: -3.58 -0.68 0.97; Ga 22: -3.20 -2.21 -0.42", "about_this_form": ["A wider search in r²SCAN has since found a lower form at this site and charge."], "nuclei": [{"nucleus": "¹⁷O of atom 163", "is": "the most changed O within 4 Å", "neighbours_(and_how_many_O_each_metal_has)": "Ga at 1.84 Å (4 O), Ga at 1.85 Å (4 O), Ga at 2.11 Å (6 O)", "from_the_defect_Å": 3.77, "in_the_perfect_film": "Ga at 1.79 Å (4 O), Ga at 1.82 Å (5 O)", "moved_from_there_Å": 0.41, "in_the_perfect_film_in_r²SCAN": {"C_Q_MHz": -4.63, "η": 0.98}, "C_Q_MHz": {"r²SCAN": 5.6, "LAK": 5.2, "HSE06": 5.78}, "η": {"r²SCAN": 0.51, "LAK": 0.53, "HSE06": 0.5}}, {"nucleus": "⁷¹Ga of atom 43", "is": "the most changed metal within 4 Å", "neighbours": "O at 1.82, 1.85, 1.96 and 1.97 Å; nearest metal Ga at 3.14 Å", "from_the_defect_Å": 3.32, "in_the_perfect_film": "O at 1.79, 1.83, 1.89 and 1.91 Å; nearest metal Ga at 3.11 Å", "moved_from_there_Å": 0.34, "in_the_perfect_film_in_r²SCAN": {"C_Q_MHz": -19.8, "η": 0.92}, "C_Q_MHz": {"r²SCAN": -21.9, "LAK": -22.1, "HSE06": -22.7}, "η": {"r²SCAN": 0.82, "LAK": 0.82, "HSE06": 0.81}}], "other_atoms_within_4_Å": {"columns": "the atom (and its neighbours), its distance from the defect in Å, C_Q in MHz in the perfect film in r²SCAN, the same here in r²SCAN, LAK and HSE06, and η here in r²SCAN", "rows": ["Ga 33 (4 O) 1.63 -12.2 21.7 21.7 22.5 0.58", "O 104 (Ga3) 1.85 5.64 7.77 7.42 7.89 0.38", "O 90 (Ga3) 2.06 7.15 5.89 5.52 6.10 0.18", "Ga 67 (4 O, was 5 O) 2.49 15.1 -17.8 -17.8 -18.6 0.42", "O 149 (Ga3) 2.64 4.78 6.63 6.37 6.75 0.08", "Ga 4 (4 O) 2.72 32.6 7.2 7.4 7.6 0.84", "O 141 (Ga3) 2.74 5.72 2.55 2.40 2.64 0.83", "O 162 (Ga3) 2.78 6.76 5.78 5.66 5.84 0.76", "O 82 (Ga3) 2.98 5.84 4.87 4.55 5.03 0.07", "O 109 (Ga2) 3.18 -5.94 -6.10 -5.76 -6.30 0.51", "Ga 41 (4 O) 3.25 8.2 11.2 11.2 11.8 0.68", "O 73 (Ga3) 3.25 5.75 5.29 4.97 5.48 0.35", "Ga 23 (4 O) 3.27 -18.7 -14.2 -14.2 -14.8 0.36", "O 122 (Ga3) 3.33 6.31 5.75 5.35 5.94 0.59", "O 177 (Ga3) 3.44 6.76 7.00 6.63 7.16 0.32", "Ga 10 (5 O) 3.57 19.3 24.5 24.6 25.1 0.70", "O 130 (Ga3) 3.57 5.30 6.60 6.29 6.74 0.17", "Ga 21 (4 O) 3.74 -11.4 -11.0 -10.9 -11.3 0.58", "Ga 22 (6 O, was 4 O) 3.91 -18.9 14.4 14.6 14.7 0.69"]}, "run_times": ["r²SCAN ground state, with core levels and field gradients, in VASP, 2 runs (179 to 180 atoms): 428 to 647 s each on 16 vCPUs (AMD EPYC, Intel Xeon).", "LAK ground state, with core levels and field gradients, in VASP (179 atoms): 654 s on 16 vCPUs (AMD EPYC).", "HSE06 ground state, with core levels and field gradients, in VASP (179 atoms): 2,592 s on 16 vCPUs (Intel Xeon)."]}